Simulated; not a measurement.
{"series": "Ions by the loss of NMe2 from Bi(NMe2)ₙ, in the gas", "what_changes": "the number of NMe2 ligands, n", "about": "These values are gathered from the members' own records, and the series may have further members that aren't given here. A pair of members is compared in the methods that have both. The methods disagree on it if two put it in opposite orders, each by more than any stated margin, and it's otherwise too close to tell if one is within that margin. Signs are counted likewise. A percentage is null where the mean size is within the margin. Agreement between methods doesn't show that they're right.", "quantities": [{"quantity": "the threshold at 0 K of dissociative attachment, with the electron on what is lost, in eV", "methods_and_checks": ["A threshold is the least energy that an electron has to bring for the parts at rest, with no barrier or resonance calculated, and a negative one means that the step gives out energy. Single points in PySCF, in a triple-zeta basis with diffuse functions (quadruple zeta for CCSD(T)), on ωB97X-D3(BJ) structures, with a shared spin–orbit shift and, unless the value is vertical, zero-point energy. A member may never have been made. Each ion has the lowest form that any start reached. Other isomers weren't searched for, and may lie lower. Thresholds of attachment aren't checked against measurements."], "members": [{"member": "e⁻ + Bi(NMe2) → Bi + NMe2⁻", "note": "The singlet of Bi(NMe2) lies too close to its triplet to be sure of its spin.", "ωB97M-V": 1.09, "PBE0-D3(BJ)": 1.14, "r²SCAN-D4": 1.04, "B2GP-PLYP-D3(BJ)": 1.15, "CCSD(T)": 0.95}, {"member": "e⁻ + Bi(NMe2)2 → Bi(NMe2) + NMe2⁻", "note": "The singlet of Bi(NMe2) lies too close to its triplet to be sure of its spin.", "ωB97M-V": 0.97, "PBE0-D3(BJ)": 0.98, "r²SCAN-D4": 0.88, "B2GP-PLYP-D3(BJ)": 1.01, "CCSD(T)": 0.94}, {"member": "e⁻ + Bi(NMe2)3 → Bi(NMe2)2 + NMe2⁻", "ωB97M-V": 1.46, "PBE0-D3(BJ)": 1.44, "r²SCAN-D4": 1.32, "B2GP-PLYP-D3(BJ)": 1.52, "CCSD(T)": 1.49}], "agreement": {"margin": 0.05, "all methods": {"on_each_member's_sign": {"agree": 3, "disagree": 0}, "on_each_pair's_order": {"agree": 2, "disagree": 0, "too_close_to_tell": 1}}, "PBE0-D3(BJ) against ωB97M-V": {"on_each_member's_sign": {"agree": 3, "disagree": 0}, "on_each_pair's_order": {"agree": 3, "disagree": 0}, "mean_difference": 0.0133, "mean_absolute_difference_as_percent_of_the_mean_size": 2.3, "mean_absolute_difference_in_changes_between_members_as_percent_of_their_mean_size": 14.3}, "r²SCAN-D4 against ωB97M-V": {"on_each_member's_sign": {"agree": 3, "disagree": 0}, "on_each_pair's_order": {"agree": 3, "disagree": 0}, "mean_difference": -0.0933, "mean_absolute_difference_as_percent_of_the_mean_size": 8.0, "mean_absolute_difference_in_changes_between_members_as_percent_of_their_mean_size": 18.4}, "B2GP-PLYP-D3(BJ) against ωB97M-V": {"on_each_member's_sign": {"agree": 3, "disagree": 0}, "on_each_pair's_order": {"agree": 3, "disagree": 0}, "mean_difference": 0.0533, "mean_absolute_difference_as_percent_of_the_mean_size": 4.5, "mean_absolute_difference_in_changes_between_members_as_percent_of_their_mean_size": 4.1}, "CCSD(T) against ωB97M-V": {"on_each_member's_sign": {"agree": 3, "disagree": 0}, "on_each_pair's_order": {"agree": 2, "disagree": 0, "too_close_to_tell": 1}, "mean_difference": -0.0467, "mean_absolute_difference_as_percent_of_the_mean_size": 5.7, "mean_absolute_difference_in_changes_between_members_as_percent_of_their_mean_size": 34.7}}}, {"quantity": "the threshold at 0 K of dissociative ionisation, in eV", "methods_and_checks": ["A threshold is the least energy that an electron has to bring for the parts at rest, with no barrier or resonance calculated, and a negative one means that the step gives out energy. Single points in PySCF, in a triple-zeta basis with diffuse functions (quadruple zeta for CCSD(T)), on ωB97X-D3(BJ) structures, with a shared spin–orbit shift and, unless the value is vertical, zero-point energy. A member may never have been made. Each ion has the lowest form that any start reached. Other isomers weren't searched for, and may lie lower. The check that follows covers only the members that are marked as within it. On 16 measured thresholds of dissociative ionisation (of halomethanes, three hydrides and three carbonyls), ωB97M-V is off by a mean of 0.25 eV (2.1%), which passes the limit of 3% that was set beforehand, as do its trends."], "members": [{"member": "e⁻ + Bi(NMe2) → Bi⁺ + NMe2 + 2 e⁻", "note": "The singlet of Bi(NMe2) lies too close to its triplet to be sure of its spin. One determinant may give only part of the spin–orbit lowering of the free Bi⁺, so thresholds that produce it may be too high.", "ωB97M-V": 8.78, "PBE0-D3(BJ)": 8.9, "r²SCAN-D4": 8.92, "B2GP-PLYP-D3(BJ)": 8.84, "CCSD(T)": 8.77}, {"member": "e⁻ + Bi(NMe2)2 → Bi(NMe2)⁺ + NMe2 + 2 e⁻", "note": "In the reference determinant of CCSD(T), Bi(NMe2)⁺ is a mixture of spins (⟨S²⟩ is 0.95, against 0.75 for a pure doublet), which makes CCSD(T) and B2GP-PLYP-D3(BJ) less sure.", "ωB97M-V": 8.32, "PBE0-D3(BJ)": 8.22, "r²SCAN-D4": 8.11, "B2GP-PLYP-D3(BJ)": 8.41, "CCSD(T)": 8.25}, {"member": "e⁻ + Bi(NMe2)3 → Bi(NMe2)2⁺ + NMe2 + 2 e⁻", "ωB97M-V": 8.14, "PBE0-D3(BJ)": 7.94, "r²SCAN-D4": 7.78, "B2GP-PLYP-D3(BJ)": 7.97, "CCSD(T)": 8.06}], "agreement": {"margin": 0.05, "all methods": {"on_each_member's_sign": {"agree": 3, "disagree": 0}, "on_each_pair's_order": {"agree": 3, "disagree": 0}}, "PBE0-D3(BJ) against ωB97M-V": {"on_each_member's_sign": {"agree": 3, "disagree": 0}, "on_each_pair's_order": {"agree": 3, "disagree": 0}, "mean_difference": -0.06, "mean_absolute_difference_as_percent_of_the_mean_size": 1.7, "mean_absolute_difference_in_changes_between_members_as_percent_of_their_mean_size": 50.0}, "r²SCAN-D4 against ωB97M-V": {"on_each_member's_sign": {"agree": 3, "disagree": 0}, "on_each_pair's_order": {"agree": 3, "disagree": 0}, "mean_difference": -0.143, "mean_absolute_difference_as_percent_of_the_mean_size": 2.8, "mean_absolute_difference_in_changes_between_members_as_percent_of_their_mean_size": 78.1}, "B2GP-PLYP-D3(BJ) against ωB97M-V": {"on_each_member's_sign": {"agree": 3, "disagree": 0}, "on_each_pair's_order": {"agree": 3, "disagree": 0}, "mean_difference": -0.00667, "mean_absolute_difference_as_percent_of_the_mean_size": 1.3, "mean_absolute_difference_in_changes_between_members_as_percent_of_their_mean_size": 40.6}, "CCSD(T) against ωB97M-V": {"on_each_member's_sign": {"agree": 3, "disagree": 0}, "on_each_pair's_order": {"agree": 3, "disagree": 0}, "mean_difference": -0.0533, "mean_absolute_difference_as_percent_of_the_mean_size": 0.6, "mean_absolute_difference_in_changes_between_members_as_percent_of_their_mean_size": 10.9}}}, {"quantity": "the threshold at 0 K of dissociative attachment, with the electron on what remains, in eV", "methods_and_checks": ["A threshold is the least energy that an electron has to bring for the parts at rest, with no barrier or resonance calculated, and a negative one means that the step gives out energy. Single points in PySCF, in a triple-zeta basis with diffuse functions (quadruple zeta for CCSD(T)), on ωB97X-D3(BJ) structures, with a shared spin–orbit shift and, unless the value is vertical, zero-point energy. A member may never have been made. Each ion has the lowest form that any start reached. Other isomers weren't searched for, and may lie lower. Thresholds of attachment aren't checked against measurements."], "members": [{"member": "e⁻ + Bi(NMe2) → Bi⁻ + NMe2", "note": "The singlet of Bi(NMe2) lies too close to its triplet to be sure of its spin.", "ωB97M-V": 0.42, "PBE0-D3(BJ)": 0.42, "r²SCAN-D4": 0.32, "B2GP-PLYP-D3(BJ)": 0.57, "CCSD(T)": 0.43}, {"member": "e⁻ + Bi(NMe2)2 → Bi(NMe2)⁻ + NMe2", "ωB97M-V": 0.32, "PBE0-D3(BJ)": 0.33, "r²SCAN-D4": 0.26, "B2GP-PLYP-D3(BJ)": 0.45, "CCSD(T)": 0.37}, {"member": "e⁻ + Bi(NMe2)3 → Bi(NMe2)2⁻ + NMe2", "ωB97M-V": 0.58, "PBE0-D3(BJ)": 0.6, "r²SCAN-D4": 0.53, "B2GP-PLYP-D3(BJ)": 0.73, "CCSD(T)": 0.65}], "agreement": {"margin": 0.05, "all methods": {"on_each_member's_sign": {"agree": 3, "disagree": 0}, "on_each_pair's_order": {"agree": 3, "disagree": 0}}, "PBE0-D3(BJ) against ωB97M-V": {"on_each_member's_sign": {"agree": 3, "disagree": 0}, "on_each_pair's_order": {"agree": 3, "disagree": 0}, "mean_difference": 0.01, "mean_absolute_difference_as_percent_of_the_mean_size": 2.3, "mean_absolute_difference_in_changes_between_members_as_percent_of_their_mean_size": 7.7}, "r²SCAN-D4 against ωB97M-V": {"on_each_member's_sign": {"agree": 3, "disagree": 0}, "on_each_pair's_order": {"agree": 3, "disagree": 0}, "mean_difference": -0.07, "mean_absolute_difference_as_percent_of_the_mean_size": 15.9, "mean_absolute_difference_in_changes_between_members_as_percent_of_their_mean_size": 19.2}, "B2GP-PLYP-D3(BJ) against ωB97M-V": {"on_each_member's_sign": {"agree": 3, "disagree": 0}, "on_each_pair's_order": {"agree": 3, "disagree": 0}, "mean_difference": 0.143, "mean_absolute_difference_as_percent_of_the_mean_size": 32.6, "mean_absolute_difference_in_changes_between_members_as_percent_of_their_mean_size": 7.7}, "CCSD(T) against ωB97M-V": {"on_each_member's_sign": {"agree": 3, "disagree": 0}, "on_each_pair's_order": {"agree": 3, "disagree": 0}, "mean_difference": 0.0433, "mean_absolute_difference_as_percent_of_the_mean_size": 9.8, "mean_absolute_difference_in_changes_between_members_as_percent_of_their_mean_size": 23.1}}}]}